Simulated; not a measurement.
{"series": "Rh(acac)(CO)2* → Rh(acac)(CO)* + CO* (acac is acetylacetonate, C5H7O2) on Rh(111)", "what_changes": "the layer that covers the face", "about": "These values are gathered from the members' own records, and the series may have further members that aren't given here. A pair of members is compared in the methods that have both. The methods disagree on it if two put it in opposite orders, each by more than any stated margin, and it's otherwise too close to tell if one is within that margin. Signs are counted likewise. A percentage is null where the mean size is within the margin. Agreement between methods doesn't show that they're right.", "quantities": [{"quantity": "the top above the free molecule, in eV", "methods_and_checks": ["Plane-wave PAW DFT. rev-vdW-DF2 made the structures and vibrations, from starts that learned potentials proposed, and r²SCAN+rVV10, optB88-vdW and RPBE are single points on those structures. optB88-vdW is close kin to rev-vdW-DF2, so their agreement shows little. RPBE has no dispersion, so it binds large fragments too weakly, to the slab and to each other. A star marks what is adsorbed. Energies are electronic, with no zero-point energy unless they say so. PET-MAD ran with D3 dispersion. A covered cell keeps its whole layer, and no barrier to getting through that is counted. Against 15 barriers of small molecules on Ru, Rh, Ir and NiAl, derived from measurements (three are those of functionals that match molecular beams, one of them RPBE), the mean absolute error was 0.41 eV (46% of the mean size) in rev-vdW-DF2, 0.50 (55%) in r²SCAN+rVV10, 0.35 (39%) in optB88-vdW and 0.16 (18%) in RPBE. On average rev-vdW-DF2 put the 7 from the gas 0.56 eV (77%) too low, the 5 splittings on the surface 0.29 eV (31%) too low and the 3 recombinations 0.28 eV (22%) too high. In rev-vdW-DF2, 29 differences between them of over 0.2 eV (0.87 on average) were 58% off, and 86% had the right sign. So rev-vdW-DF2 missed our pass mark (0.2 eV and 25%, with differences under 50% off and 85% right in sign). RPBE met it. Trends between faces are barely tested. No measured case had a halogen, a precursor or a large ligand, or was on Mo or a silicide. That check is of clean faces. Among spectators only two values were checked, water's binding among O on Ru and CO's barrier to burning among O on Rh (with 0.44 of a layer, against the measured 0.5), and the mean absolute error was 0.18 eV (20% of the mean size) in rev-vdW-DF2, 0.33 (37%) in r²SCAN+rVV10, 0.18 (21%) in optB88-vdW and 0.27 (30%) in RPBE. These are too few for a pass."], "members": [{"member": "none", "rev-vdW-DF2": -3.03, "r²SCAN+rVV10": -3.71, "optB88-vdW": -3.02, "RPBE": -0.44}, {"member": "acac*, 2 in the cell, or 1.3 a nm² (acac is acetylacetonate, C5H7O2)", "rev-vdW-DF2": -2.72, "r²SCAN+rVV10": -3.34, "optB88-vdW": -2.9, "RPBE": -0.07}, {"member": "CO*, 6 in the cell, or 3.8 a nm²", "rev-vdW-DF2": -3.17, "r²SCAN+rVV10": -3.81, "optB88-vdW": -3.28, "RPBE": -0.37}, {"member": "NH*, 6 in the cell, or 3.8 a nm²", "rev-vdW-DF2": -2.44, "r²SCAN+rVV10": -3.04, "optB88-vdW": -2.51, "RPBE": 0.13}, {"member": "C2H5*, 8 in the cell, or 5.1 a nm²", "rev-vdW-DF2": -1.37, "r²SCAN+rVV10": -1.95, "optB88-vdW": -1.39, "RPBE": 1.76}, {"member": "H*, 8 in the cell, or 5.1 a nm²", "rev-vdW-DF2": -2.88, "r²SCAN+rVV10": -3.53, "optB88-vdW": -2.92, "RPBE": -0.38}, {"member": "O*, 8 in the cell, or 5.1 a nm²", "rev-vdW-DF2": -2.07, "r²SCAN+rVV10": -2.71, "optB88-vdW": -2.15, "RPBE": 0.57}, {"member": "NH*, 9 in the cell, or 5.7 a nm²", "rev-vdW-DF2": -2.1, "r²SCAN+rVV10": -2.63, "optB88-vdW": -2.19, "RPBE": 0.13}, {"member": "CH3*, 10 in the cell, or 6.4 a nm²", "note": "Its own record lists doubts.", "rev-vdW-DF2": -2.34, "r²SCAN+rVV10": -2.7, "optB88-vdW": -2.65, "RPBE": -0.04}, {"member": "CO*, 12 in the cell, or 7.6 a nm²", "rev-vdW-DF2": -2.08, "r²SCAN+rVV10": -2.67, "optB88-vdW": -2.23, "RPBE": 0.7}, {"member": "H*, 16 in the cell, or 10.2 a nm²", "rev-vdW-DF2": -2.62, "r²SCAN+rVV10": -3.24, "optB88-vdW": -2.66, "RPBE": -0.11}, {"member": "O*, 16 in the cell, or 10.2 a nm²", "note": "Its own record lists doubts.", "rev-vdW-DF2": -0.76, "r²SCAN+rVV10": -1.22, "optB88-vdW": -0.97, "RPBE": 1.28}, {"member": "Si*, 16 in the cell, or 10.2 a nm²", "rev-vdW-DF2": -2.16, "r²SCAN+rVV10": -2.81, "optB88-vdW": -2.23, "RPBE": -0.76}, {"member": "Al*, 18 in the cell, or 11.4 a nm²", "note": "Its own record lists doubts. ", "rev-vdW-DF2": -3.43, "r²SCAN+rVV10": -4.03, "optB88-vdW": -3.63, "RPBE": -1.48}, {"member": "Zn*, 25 in the cell, or 15.9 a nm²", "rev-vdW-DF2": -0.11, "r²SCAN+rVV10": -0.51, "optB88-vdW": -0.28, "RPBE": 1.38}, {"member": "B*, 37 in the cell, or 23.5 a nm²", "note": "On the lowest proposed path DFT couldn't converge this step's saddle, so the barrier is only an estimate, which may be too high or too low. Its own record lists doubts. ", "rev-vdW-DF2": -2.78, "r²SCAN+rVV10": -2.88, "optB88-vdW": -2.79, "RPBE": -0.52}], "agreement": {"margin": 0.05, "all methods but RPBE": {"on_each_member's_sign": {"agree": 16, "disagree": 0}, "on_each_pair's_order": {"agree": 106, "disagree": 5, "too_close_to_tell": 9}}, "all methods": {"on_each_member's_sign": {"agree": 8, "disagree": 7, "too_close_to_tell": 1}, "on_each_pair's_order": {"agree": 89, "disagree": 20, "too_close_to_tell": 11}}, "r²SCAN+rVV10 against rev-vdW-DF2": {"on_each_member's_sign": {"agree": 16, "disagree": 0}, "on_each_pair's_order": {"agree": 111, "disagree": 4, "too_close_to_tell": 5}, "mean_difference": -0.545, "mean_absolute_difference_as_percent_of_the_mean_size": 24.2, "mean_absolute_difference_in_changes_between_members_as_percent_of_their_mean_size": 15.4}, "optB88-vdW against rev-vdW-DF2": {"on_each_member's_sign": {"agree": 16, "disagree": 0}, "on_each_pair's_order": {"agree": 111, "disagree": 2, "too_close_to_tell": 7}, "mean_difference": -0.109, "mean_absolute_difference_as_percent_of_the_mean_size": 4.9, "mean_absolute_difference_in_changes_between_members_as_percent_of_their_mean_size": 10.4}, "RPBE against rev-vdW-DF2": {"on_each_member's_sign": {"agree": 8, "disagree": 7, "too_close_to_tell": 1}, "on_each_pair's_order": {"agree": 98, "disagree": 15, "too_close_to_tell": 7}, "mean_difference": 2.37, "mean_absolute_difference_as_percent_of_the_mean_size": 104.9, "mean_absolute_difference_in_changes_between_members_as_percent_of_their_mean_size": 54.2}}}]}